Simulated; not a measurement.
{"formula": "Y6GeBi2Te3", "space_group": "C2/m", "property": "optical response and colour of a metal", "method": {"name": "r²SCAN+rVV10", "program": "dft", "known_error": "In our tests on 21 metals, its reflectance near 633 nm missed the measured one by 4 percentage points in the median, but by 19 to 28 in copper, TiN and AuAl₂, and in an earlier test by 38 in VN."}, "notes": ["The spectrum is that of independent particles, without local fields or spin–orbit coupling. The free electrons' damping isn't calculated, but taken as 0.1 eV. The transitions between bands are smeared by 0.1 eV, and their lifetimes, which would smooth peaks and dips, are left out.", "A reflectance is a flat surface's at normal incidence, and the colour is that of its mirror reflection in daylight. They and ε are means over polarisations. The film is free-standing and has that mean ε, and the sunlight is AM1.5G. The sphere is far smaller than the wavelength, and a value for a range is a mean over photon energy.", "The lowest plasmon is taken as the first energy at which ε₁ rises through zero with an ε₂ under 2, or under 5 if that zero is sharp. The strongest peak of energy loss can lie far higher."], "structure": {"cell": {"a": 19.007, "b": 4.339, "c": 8.736, "beta": 103.05}, "sites": [["Y", "4i", 0.1538, 0, 0.0782], ["Y", "4i", 0.1657, 0, 0.5809], ["Y", "4i", 0.4995, 0, 0.2228], ["Ge", "2a", 0, 0, 0], ["Bi", "4i", 0.3331, 0, 0.6666], ["Te", "2c", 0, 0, 0.5], ["Te", "4i", 0.3296, 0, 0.1646]], "relaxed_in": "r²SCAN+rVV10", "starting_structure": "a calculated one from the Alexandria database"}, "values": {"unscreened_plasma_energy_of_free_electrons_eV": 3.49, "least_unscreened_plasma_energy_over_polarisations_eV": 3.35, "polarisation_of_plasmon_and_onset": "none, as they are those of the mean ε", "lowest_plasmon_eV": 1.06, "interband_onset_eV": null, "width_of_clear_window_above_plasmon_eV": 0.0, "reflectance_percent": {"450 nm": 36, "550 nm": 35, "633 nm": 35, "650 nm": 34}, "permittivity_at_633_nm": {"ε1": 9.5, "ε2": 8.5}, "interband_ε2": {"0.5 eV": 11, "0.75 eV": 2.9, "1 eV": 2.0, "1.25 eV": 1.9, "1.5 eV": 4.5, "2 eV": 8.6, "3 eV": 9.4, "5 eV": 10}, "colour_CIELAB": {"L*": 66, "a*": 0, "b*": 0, "C*": 0}, "sunlight_absorbed_by_an_opaque_piece_percent": 63, "daylight_through_a_10_nm_film_percent": 41, "width_of_hyperbolic_range_eV": 0.0, "absorption_of_a_small_sphere_in_water_um2_per_um3": {"400 to 700 nm": 12, "700 to 1350 nm": 8.8}, "mean_interband_ε2_from_800_to_2500_nm": 3.4}, "ground_state": {"method": "r²SCAN+rVV10", "program": "dft", "energy_above_hull_meV_per_atom": 13, "magnetic_order": "none"}, "notes_on_the_results": {"notes": ["The free electrons' plasma energy is 3.49 eV (3.7 along b, 3.4 nearly perpendicular to the bc plane and 3.4 at 7° from c). With the transitions between bands, the lowest plasmon lies at 1.06 eV, where the mean ε₁ rises through zero and ε₂, with the free electrons' part, is 2.9. With such a loss a zero counts only if its width is under a fifth of its energy, and this one's width is 0.21 eV, which depends on the assumed damping.", "Up to 8 eV, the mean ε₂ of the transitions between bands has a local peak of 10 at 4.6 eV. It is already over 1 at 0.3 eV, the lowest energy that is looked at, so no onset is given. It is over 1 at the plasmon, so no clear window, in which it would stay under 1, opens there.", "At 633 nm, depending on the polarisation, the reflectance runs from 34 to 36%, a contrast of 2 points.", "Between 0.5 and 5 eV, a small sphere of it in water absorbs with its most prominent peak at 1.00 eV, where its cross-section for each volume is 30 μm² per μm³ and ε is −3.2 + 2.4i for the polarisation that absorbs most. By 5 eV that cross-section has risen further, to 44. The sphere's plasmon needs ε₁ near −3.5 and a small ε₂.", "From 5.33 eV to 5.75 eV, ε₁ is negative for one polarisation and positive for another, and that is the widest of several such stretches. But to count as hyperbolic it has to be larger in size than ε₂ in both, and no such range is 0.05 eV wide. Within that stretch it comes nearest at 5.60 eV, where ε is −1.6 + 8.6i at 43° from a and 0.21 + 7.9i at 30° from c."]}, "run_times": {"this_property": ["r²SCAN+rVV10 single point with independent-particle optics (12 atoms, 200 k-points, 100-point k-mesh for the optics, 205 bands, k·p interpolation between the k-points): 86 s on 16 vCPUs (AMD EPYC)."]}}